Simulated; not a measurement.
{"formula": "Cs3Cu2Br5", "space_group": "Pnma", "property": "Bader charges", "method": {"name": "r²SCAN+rVV10, with Bader's analysis of the density", "program": "our DFT code", "known_error": "In our tests on over 100 crystals, our DFT code's and VASP's mean charges of an element differed by 0.01 e in the median, and by about 0.3 e at most, in perchlorates, where our DFT code's match a calculation with all the electrons."}, "notes": ["Sites are numbered by element in the order of the structure's list, and are given only where an element's atoms differ by 0.05 e or more.", "A Bader charge is not an oxidation state: in a salt it's usually smaller, and in an alloy it also counts how the atoms share the space.", "Our own script averages the atoms' charges, and gives any maximum of the density on a bond between two like atoms of a non-metal or metalloid to those atoms.", "The remaining notes are on the crystal's structure and ground state.", "r²SCAN+rVV10 puts Cu's and Ag's filled d levels too high, so such a compound's gap is typically 1 to 2 eV too narrow, and can close."], "structure": {"cell": {"a": 9.516, "b": 10.893, "c": 13.347}, "sites": [["Cs", "4c", 0.0941, 0.25, 0.0505], ["Cs", "8d", 0.0464, 0.5111, 0.321], ["Cu", "4c", 0.207, 0.25, 0.4508], ["Cu", "4c", 0.2548, 0.25, 0.6316], ["Br", "4c", 0.1671, 0.25, 0.7948], ["Br", "4c", 0.2972, 0.25, 0.285], ["Br", "4c", 0.4628, 0.25, 0.0113], ["Br", "8d", 0.1926, 0.561, 0.0503]], "relaxed_in": "r²SCAN+rVV10", "starting_structure": "a measured one from the Crystallography Open Database"}, "values": {"mean_charges_e": {"Cs": 0.84, "Cu": 0.46, "Br": -0.69}, "charges_of_unlike_sites_e": {"Br1": -0.7, "Br2": -0.71, "Br3": -0.7, "Br4": -0.66}, "mean_basin_volumes_Å3": {"Cs": 38.3, "Cu": 15.1, "Br": 39.6}}, "ground_state": {"method": "r²SCAN+rVV10", "program": "our DFT code", "energy_above_hull_meV_per_atom": 0, "magnetic_order": "none"}, "run_times": {"this_property": ["Our DFT code, r²SCAN+rVV10 single point with Bader charges (40 atoms, 36 k-points): 62 s on 16 vCPUs (AMD EPYC)."]}}